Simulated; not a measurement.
{"formula": "BaCdGeS4", "space_group": "Fdd2", "property": "relaxed structure and formation energy", "method": {"name": "r²SCAN+rVV10", "program": "dft", "known_error": "On compounds with a large volume per atom in our tests, it missed measured formation enthalpies by 0.06 eV per atom and volumes by 1.7% on average. Its competing phases and elements may have used any of our builds. Put on one zero, their energies agreed within 0.13 meV per atom in nine of ten, but about one magnetic run in fifty ended in another state."}, "notes": ["A learned potential took the relaxation's first steps, and DFT finished it. No distortion of lower symmetry was looked for, except any that an order of spins or orbitals brings, so the crystal may be unstable against one.", "The hull is built from a list of measured and predicted phases of these elements, in the same method. Most of those were relaxed by a learned potential and then loosely by DFT, which in a few left the potential's cell as it was.", "A label such as Ba1 counts that element's sites, in the structure's order.", "The formation energy is relative to bcc Ba, hcp Cd, diamond Ge and orthorhombic S₈.", "Our list of phases has no other structure of this formula, so none was compared.", "The gap in r²SCAN+rVV10 is typically 20 to 30% too narrow, by our tests."], "structure": {"cell": {"a": 21.247, "b": 21.713, "c": 12.798}, "sites": [["Ba", "8a", 0, 0, 0], ["Ba", "8a", 0, 0, 0.4887], ["Ba", "16b", 0.0035, 0.2483, 0.9942], ["Cd", "16b", 0.0761, 0.3747, 0.2798], ["Cd", "16b", 0.1123, 0.3762, 0.7503], ["Ge", "16b", 0.0664, 0.1253, 0.2067], ["Ge", "16b", 0.1108, 0.1251, 0.7493], ["S", "16b", 0.0257, 0.3748, 0.6223], ["S", "16b", 0.0349, 0.1235, 0.8661], ["S", "16b", 0.0418, 0.1267, 0.3738], ["S", "16b", 0.0498, 0.3753, 0.0922], ["S", "16b", 0.1143, 0.0443, 0.6422], ["S", "16b", 0.1139, 0.207, 0.6445], ["S", "16b", 0.1175, 0.0432, 0.1462], ["S", "16b", 0.1177, 0.2065, 0.144]], "relaxed_in": "r²SCAN+rVV10", "before_relaxation": {"source": "a calculated one from the Materials Project", "space_group": "Fdd2", "cell": {"a": 21.64, "b": 22.242, "c": 12.949}, "sites": [["Ba", "8a", 0, 0, 0], ["Ba", "8a", 0, 0, 0.4892], ["Ba", "16b", 0.004, 0.2485, 0.9945], ["Cd", "16b", 0.0755, 0.3746, 0.2784], ["Cd", "16b", 0.1109, 0.376, 0.748], ["Ge", "16b", 0.0677, 0.125, 0.2063], ["Ge", "16b", 0.1102, 0.1253, 0.7468], ["S", "16b", 0.0236, 0.3749, 0.622], ["S", "16b", 0.0345, 0.1241, 0.863], ["S", "16b", 0.0436, 0.1263, 0.3736], ["S", "16b", 0.0512, 0.3752, 0.0897], ["S", "16b", 0.1152, 0.0456, 0.64], ["S", "16b", 0.1151, 0.2057, 0.6416], ["S", "16b", 0.1181, 0.0444, 0.144], ["S", "16b", 0.1184, 0.205, 0.1424]]}}, "values": {"formation_energy_eV_per_atom": -1.208, "energy_above_hull_meV_per_atom": 0, "cohesive_energy_eV_per_atom": 4.05, "band_gap_eV": 3.04, "gap_is_direct": true, "least_direct_gap_eV": 3.04, "density_g_per_cm3": 4.06, "volume_Å3_per_atom": 26.36, "magnetic_order": "none", "dimensions_of_bonding": 3, "is_polar": true, "nearest_neighbours_Å": {"Ge–S": 2.2, "Cd–S": 2.46, "Ba–S": 3.18}, "neighbours": {"Ba1, Ba2 and Ba3": "8 S at 3.18 to 3.30 Å", "Cd1 and Cd2": "4 S at 2.46 to 2.60 Å [CdS₄, with angles of 86 to 132°]", "Ge1 and Ge2": "4 S at 2.20 to 2.24 Å [GeS₄ tetrahedron, angles 105 to 118°]", "S1, S2, S3, S4, S5, S6, S7 and S8": "1 Ge at 2.20 to 2.24 Å, 1 Cd at 2.46 to 2.60 Å (Ge–S–Cd 83 to 115°) and 2 Ba at 3.18 to 3.30 Å"}, "shortest_distances_of_other_pairs_Å": {"Cd–Ge": 3.22, "Ba–Ge": 3.99}, "lowest_mixture_of_other_formulas": [{"formula": "Cd4GeS6", "space_group": "Cc", "share_of_atoms": 0.393, "formation_energy_eV_per_atom": -0.694, "structure_is_from": "the Materials Project"}, {"formula": "BaGeS3", "space_group": "P2_1/c", "share_of_atoms": 0.357, "formation_energy_eV_per_atom": -1.35, "structure_is_from": "the Materials Project"}, {"formula": "Ba2GeS4", "space_group": "P2_1/m", "share_of_atoms": 0.25, "formation_energy_eV_per_atom": -1.738, "structure_is_by_analogy": true}], "energy_above_that_mixture_meV_per_atom": -18}, "measured": ["Measured: band gap 2.58 eV (orthorhombic).", "Measured: density 4.08 g/cm³ (orthorhombic, X-ray density).", "Measured: density 4.08 g/cm³ (orthorhombic, calculated from X-ray cell)."], "notes_on_the_results": {"notes": ["Through its 8 S, each Ba shares edges with 2 Ba, 2 Cd and 2 Ge, and corners with 4 Ba, 4 Cd and 4 Ge. Through its 4 S, each Cd shares edges with 2 Ba and 1 Ge, and corners with 4 Ba and 2 Ge. Through its 4 S, each Ge shares edges with 2 Ba and 1 Cd, and corners with 4 Ba and 2 Cd.", "The Ba₂GeS₄ in the mixture lies 16 meV per atom below a measured form, which is in space group Pnma (COD 1538526).", "The relaxed crystal is itself among the listed phases, one from the Materials Project, and the Materials Project or the COD lists a sample in its space group.", "No moments survive from a start with parallel spins.", "The band gap is direct, at Γ."]}, "run_times": {"relaxation_and_ground_state": ["The learned potential PET-MAD, first guess at the structure, which DFT may not use (56 atoms): 10 s on 4 vCPUs (AMD EPYC).", "r²SCAN+rVV10 single point (56 atoms, 2×2×2 k-mesh, spin-polarised): 42 s on 16 vCPUs (Intel Xeon).", "r²SCAN+rVV10 single point (56 atoms, 3×3×3 k-mesh): 4 s on one H100 GPU.", "r²SCAN+rVV10 relaxation (56 atoms, 2×2×2 k-mesh, 5 steps): 25 s on 16 vCPUs (AMD EPYC).", "r²SCAN+rVV10 single point with band energies (56 atoms, 2×2×2 k-mesh, bands at 35 k-points): 94 s on 16 vCPUs (Intel Xeon).", "r²SCAN+rVV10 single point with band energies (56 atoms, 2×2×2 k-mesh, bands at 26 k-points): 5 s on one H100 GPU.", "Together these used 44 vCPU-minutes and 9 s of an H100."]}}